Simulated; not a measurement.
{"title": "Co-reactant's ligand exchange, on α-cristobalite SiO₂(101) with 4.9 single silanols per nm²: first GaMe₃ binds at O–H and loses Me as CH₄; and in this step MeNH₂ replaces the grafted group's Me with NHMe, releasing CH₄", "sort": "co-reactant's ligand exchange", "process": "Steps of this sort occur in a co-reactant's half-cycle of atomic layer deposition. These molecules and this surface are one of many combinations that were calculated for comparison, and need not be a working process.", "equation": "O–GaMe₂* + MeNH₂ → O–GaMe(NHMe)* + CH₄", "notation": "A star marks what is bound to the surface. The atoms before a grafted atom count the surface's hydrogens that its ligands have taken, and it may be bonded to more. Me is methyl.", "surface": "α-cristobalite SiO₂(101) with 4.9 single silanols per nm², carrying the product of O–H* + GaMe₃ → O–GaMe₂* + CH₄. Its Ga atom is bonded to one O and one OH of the face's own", "molecules": ["GaMe₃, trimethylgallium (TMGa)", "MeNH₂, methylamine", "CH₄, methane"], "series": [{"series": "on α-cristobalite SiO₂(101) with 4.9 single silanols per nm²: first MMe₃ binds at O–H and loses Me as CH₄; and in this step MeNH₂ replaces the grafted group's Me with NHMe, releasing CH₄", "what_changes": "the central atom M", "here": "Ga"}, {"series": "on α-cristobalite SiO₂(101) with 4.9 single silanols per nm²: first GaMe₃ binds at O–H and loses Me as CH₄; and in this step HY replaces the grafted group's Me with Y, releasing CH₄", "what_changes": "the molecule HY", "here": "MeNH₂"}], "method": {"slab": "The slab was cut from the bulk crystal, with two sheets of tetrahedra. Its lowest layers are held at the bulk's places, and their cut bonds are capped with H. Its top was annealed with the learned potential PET-MAD-S 1.6, and r²SCAN+rVV10 then chose among several forms. The cell has r²SCAN+rVV10's own lattice constants. For this record DFT relaxed all but the 40 held atoms of the slab's 120 (GaSi₃₂C₂H₂₁O₆₄), in a periodic cell of 12.86 by 12.86 Å at 99° (1.63 nm²) that is 25 Å high. Any DFT that went into making the slab beforehand, as for its lattice constants, was done in our DFT code, another plane-wave PAW code.", "dft": "Plane-wave PAW DFT in VASP 6.6.1, with a cutoff of 500 eV, the Γ point alone, Gaussian smearing of 0.01 eV and a dipole correction. Each gas is one molecule in a box, at the same cutoff. The PAW datasets are VASP's C_GW_new, Ga_d, H_GW, N_GW_new, O_GW_new and Si, whose projectors are applied in real space on slabs. Structures were converged on r²SCAN+rVV10's own forces, to 0.03 eV/Å unless a doubt says otherwise, by our optimiser, in which a learned potential only chooses the next point. Each energy is then a single point from a fresh start, with its total moment held at a whole number. Where a closed shell on a slab had orbitals that polarise easily, or a narrow gap, a start with opposed moments was tried too, and a triplet if that won, if the gap was narrow or, in r²SCAN+rVV10, if one atom had filled and empty levels close together. A molecule with a small gap was tried at other total moments. Other methods began from r²SCAN+rVV10's moments, and on a slab kept an open shell's total. The lowest state is given, and that search can miss a lower one. The values in HSE06-D3(BJ), rev-vdW-DF2 and RPBE are such single points on r²SCAN+rVV10's structures, and not those methods' own minima or saddles. RPBE has no dispersion term, so can put a state that dispersion binds, as it does a large adsorbed molecule, far too high. Short launches in RPBE start each run, seed its spins, and print the charges of r²SCAN+rVV10's orbitals, which they then hold still. Their energies and forces, of which VASP can warn, aren't used.", "search": "Paths were searched with the potential PET-MAD (PET-MAD-S 1.6, learned from r²SCAN without spin), with D3(BJ) added. From 6 choices of reacting atoms it relaxed 215 poses with the bonds half made, tried to climb from 32 of them to saddles, and drove the bonds from 20 other starts, and found 45 paths, repeats included. The choices were of these sorts: at the grafted Ga, with the molecule's hydrogen going straight to the Me; at the grafted Ga, with the molecule's proton passed on by an OH bonded to one Si; at the grafted Ga, with the molecule's proton passed on by an OH bonded to one Ga and one Si. A second learned potential made 162 further searches for saddles and relaxed 200 poses of the adsorbed gas. The path that is given began as the second potential's proposal. 6 of the lowest paths were then tried in DFT. The record gives one that runs downhill from the gas if there is one, and otherwise the lowest, preferring those without side reactions. Each saddle has a negative curvature in DFT, and was followed down on both sides. A lower path, or another reaction altogether, may exist. Any barrier between the gas and the path's start wasn't searched for in DFT.", "clusters": "A value “on a cluster” is the slab's in HSE06-D3(BJ), plus the named method's less HSE06-D3(BJ)'s on C3H20GaNO3Si2, which is cut from each structure around the reacting atoms, with H on its 7 cut bonds. A gas is its own cluster. Those runs are PySCF's, all-electron and scalar-relativistic (X2C), with density fitting and no counterpoise correction. The functionals are in x2c-TZVPPall with added diffuse functions, and the VV10 and rVV10 terms are evaluated on densities that were converged without them. CCSD(T) is on restricted Hartree–Fock orbitals in x2c-TZVPPall, with a frozen core, and without the empty natural orbitals that MP2 and HSE06 hardly fill. MP2 adds those orbitals and the step to x2c-QZVPPall with diffuse functions, without extrapolating. Whatever the cluster leaves out, such as most of a molecule's binding by dispersion, stays the hybrid's. As a test of the cut, the change from r²SCAN+rVV10 to HSE06-D3(BJ) in the barrier differs by 0.02 eV between cluster and slab, or 1% of that value. In six other cases, ωB97M-V's values on a cluster lay a mean 0.07 eV (6%) from its values on the whole slab in our DFT code, mostly binding more, and 0.19 eV (25%) for one adsorption.", "zero_point_terms": "They are harmonic, from the vibrations of 15 atoms at and around the reacting bonds, with all the others held. Each is for r²SCAN+rVV10's own states, and needn't suit a method whose value is between others. None is given for a value whose free molecule isn't wholly among those atoms. DFT's are from central differences of 0.03 Å, which soften the turning of an X–H, so that a free H₂'s or HF's reads up to about 200i cm⁻¹. "}, "known_errors": ["This sort of step missed our check against measurements. Against 4 measured apparent activation energies, of silanes with silica's OH and of water with Al–CH₃, with zero-point terms added, r²SCAN+rVV10 was off by 0.27 eV on average (31% of their mean size), and too low in 2. On the same structures the error was 0.26 eV (30%) in HSE06-D3(BJ), 0.28 eV (33%) in rev-vdW-DF2, 0.48 eV (56%) in RPBE. Of 5 differences over 0.3 eV between those cases, r²SCAN+rVV10 had the right sign in 3, and was off by 0.45 eV (55%) on average. One reference was measured in supercritical CO₂, and one is our slope through two measured rates. No barrier of a metal precursor, or on a nitride, was checked. As a rough test of energies, one molecule's ligand exchanges in r²SCAN+rVV10 released this share of a whole cycle's measured heat, which includes the film's condensation: 72% for Al₂O₃. These checks, and any counts of repeated searches, are from calculations in our DFT code, another code. On our DFT code's structures for 81 cases, VASP's barriers and energies differed from that code's by a mean 0.016 eV in r²SCAN+rVV10 (1.4% of their mean size), by 0.009 eV or less in HSE06-D3(BJ) and RPBE (under 1%), and by 0.031 eV in rev-vdW-DF2 (3%). In the 38 quickest of 64 cases that were repeated whole, r²SCAN+rVV10's values differed by a median 0.013 eV (1%). But three of those searches ended with another path or site, and had values up to fourfold, or 1.5 eV, apart.", "In 97 random steps of this kind, searched with one potential, a second search with twice the tries found a path more than 0.1 eV lower, or one with no barrier, in 16, where barriers averaged 0.9 eV. Three slower ones hadn't ended, and neither search can find a mechanism that wasn't among its routes.", "In our DFT code, a finer k-mesh moved barriers and reaction energies by under 0.01 eV on average (under 1%), and by 0.17 eV at most.", "Energies are electronic ones, extrapolated to no smearing, with no zero-point, thermal or entropy terms and no spin–orbit coupling. They hold for this slab and coverage, and the slab's size wasn't varied for this case."], "reacting_bonds": {"site_and_mechanism": "at the grafted Ga, with the molecule's proton passed on by an OH bonded to one Si", "bonds_to_form": ["Ga112–N122", "H126–O105", "H109–C117"], "bonds_to_break": ["N122–H126", "O105–H109", "Ga112–C117"]}, "outcome": "One saddle was found on the path.", "values": [{"quantity": "barrier", "definition": "The energy of the saddle less that of the adsorbed complex. The path itself starts 0.12 eV above the latter, and no barrier between those two was calculated.", "eV": {"r²SCAN+rVV10": 1.29, "CCSD(T) on a cluster": 1.53, "HSE06-D3(BJ)": 1.35, "rev-vdW-DF2": 1.27, "RPBE": 1.31, "ωB97M-V on a cluster": 1.49}, "agreement": "The slab's 3 methods with dispersion span 0.08 eV, or 6% of r²SCAN+rVV10's value.", "zero_point_term_to_add_eV": {"r²SCAN+rVV10": -0.12}}, {"quantity": "saddle's energy from the gas", "definition": "The energy of the saddle less that of the reactants apart. It's negative where the saddle lies below the gas's level.", "eV": {"r²SCAN+rVV10": 0.09, "CCSD(T) on a cluster": 0.3, "HSE06-D3(BJ)": 0.13, "rev-vdW-DF2": 0.13, "RPBE": 0.57, "ωB97M-V on a cluster": 0.3}, "agreement": "The slab's 3 methods with dispersion agree on the sign, and span 0.04 eV. RPBE, without dispersion, has the same sign as r²SCAN+rVV10."}, {"quantity": "reverse barrier", "definition": "The energy of the saddle less that of the path's end.", "eV": {"r²SCAN+rVV10": 0.49, "CCSD(T) on a cluster": 0.75, "HSE06-D3(BJ)": 0.63, "rev-vdW-DF2": 0.57, "RPBE": 1.0, "ωB97M-V on a cluster": 0.71}, "agreement": "The slab's 3 methods with dispersion span 0.14 eV, or 29% of r²SCAN+rVV10's value.", "zero_point_term_to_add_eV": {"r²SCAN+rVV10": -0.01}}, {"quantity": "adsorption energy", "definition": "The energy of the adsorbed complex less that of the reactants apart. It's negative where the gas binds. The value includes a change of the surface's own, in which O104–Ga112 parted. Only places near the reacting sites were searched.", "eV": {"r²SCAN+rVV10": -1.2, "CCSD(T) on a cluster": -1.23, "HSE06-D3(BJ)": -1.22, "rev-vdW-DF2": -1.14, "RPBE": -0.74, "ωB97M-V on a cluster": -1.18}, "agreement": "The slab's 3 methods with dispersion agree on the sign, and span 0.08 eV, or 7% of r²SCAN+rVV10's value. RPBE, without dispersion, has the same sign as r²SCAN+rVV10."}, {"quantity": "reaction energy", "definition": "The energy of the products apart less that of the reactants apart. It's negative where the step releases energy. The surface after was relaxed from this path's end, and may not be in its lowest form.", "eV": {"r²SCAN+rVV10": -0.31, "CCSD(T) on a cluster": -0.33, "HSE06-D3(BJ)": -0.36, "rev-vdW-DF2": -0.32, "RPBE": -0.41, "ωB97M-V on a cluster": -0.29}, "agreement": "The slab's 3 methods with dispersion agree on the sign, and span 0.05 eV, or 16% of r²SCAN+rVV10's value. RPBE, without dispersion, has the same sign as r²SCAN+rVV10."}, {"quantity": "reaction energy to the lowest product found", "definition": "The same equation's energy, to the lowest product of a separate search over sites and conformers, which a learned potential proposed and DFT relaxed. No path to that product was calculated. This case's series take this value. Its route or site, before it relaxed: at the grafted Ga, with the molecule's proton passed on by an OH bonded to one Si. In it O105 is bonded to H126 and Si82; Ga112 is bonded to O98, N122, C113 and O104; N122 is bonded to H127, C121 and Ga112; H126 is bonded to O105.", "eV": {"r²SCAN+rVV10": -0.81, "HSE06-D3(BJ)": -0.76, "rev-vdW-DF2": -0.79, "RPBE": -0.58}, "agreement": "The slab's 3 methods with dispersion agree on the sign, and span 0.05 eV, or 6% of r²SCAN+rVV10's value. RPBE, without dispersion, has the same sign as r²SCAN+rVV10."}, {"quantity": "reaction energy before anything leaves", "definition": "The energy of the path's end less that of the reactants apart.", "eV": {"r²SCAN+rVV10": -0.4, "CCSD(T) on a cluster": -0.45, "HSE06-D3(BJ)": -0.5, "rev-vdW-DF2": -0.43, "RPBE": -0.43, "ωB97M-V on a cluster": -0.41}, "agreement": "The slab's 3 methods with dispersion agree on the sign, and span 0.10 eV, or 25% of r²SCAN+rVV10's value. RPBE, without dispersion, has the same sign as r²SCAN+rVV10."}, {"quantity": "desorption energy of what leaves", "definition": "The energy of the products apart less that of the path's end. It includes the surface's relaxation afterwards, and no barrier to it was searched for.", "eV": {"r²SCAN+rVV10": 0.1, "CCSD(T) on a cluster": 0.12, "HSE06-D3(BJ)": 0.14, "rev-vdW-DF2": 0.12, "RPBE": 0.02, "ωB97M-V on a cluster": 0.11}, "agreement": "The slab's 3 methods with dispersion agree on the sign, and span 0.04 eV.", "zero_point_term_to_add_eV": {"r²SCAN+rVV10": -0.02}}], "rate_constants": {"about": "log₁₀ of rates in s⁻¹ over one saddle at one site, by harmonic transition-state theory. Each takes its method's energies, and r²SCAN+rVV10's quantum vibrations of the atoms that the zero-point terms cover, with those under 50 cm⁻¹ raised to that. The spread is that of the methods with dispersion. It isn't the whole error, since tunnelling, other paths, anharmonic motion and the other atoms' entropy are left out. None is given where a barrier is too low for the theory, or from a molecule that the method binds by under 3kT. They haven't been checked against measurements, and aren't rates of growth or etching.", "tables": [{"of": "From the adsorbed complex over the saddle. The molecule can desorb instead, so this doesn't rank gases by how readily they react.", "rates": [{"celsius": 100, "log10_per_second": {"r²SCAN+rVV10": -3.8, "CCSD(T) on a cluster": -7.0, "HSE06-D3(BJ)": -4.5, "rev-vdW-DF2": -3.5, "RPBE": -4.0, "ωB97M-V on a cluster": -6.4}, "spread_in_decades": 3.5}, {"celsius": 200, "log10_per_second": {"r²SCAN+rVV10": -0.4, "CCSD(T) on a cluster": -3.0, "HSE06-D3(BJ)": -1.0, "rev-vdW-DF2": -0.2, "RPBE": -0.6, "ωB97M-V on a cluster": -2.5}, "spread_in_decades": 2.8}, {"celsius": 300, "log10_per_second": {"r²SCAN+rVV10": 1.8, "CCSD(T) on a cluster": -0.3, "HSE06-D3(BJ)": 1.3, "rev-vdW-DF2": 1.9, "RPBE": 1.6, "ωB97M-V on a cluster": 0.1}, "spread_in_decades": 2.2}, {"celsius": 400, "log10_per_second": {"r²SCAN+rVV10": 3.3, "CCSD(T) on a cluster": 1.5, "HSE06-D3(BJ)": 2.9, "rev-vdW-DF2": 3.4, "RPBE": 3.1, "ωB97M-V on a cluster": 1.8}, "spread_in_decades": 1.9}]}, {"of": "Backwards from the path's end over the saddle. The molecule can desorb instead, so this doesn't rank gases by how readily they react.", "rates": [{"celsius": 100, "log10_per_second": {"r²SCAN+rVV10": null, "CCSD(T) on a cluster": 0.0, "HSE06-D3(BJ)": 1.7, "rev-vdW-DF2": 2.5, "RPBE": null, "ωB97M-V on a cluster": null}}]}]}, "notes": ["HSE06-D3(BJ)'s exact exchange is on VASP's coarser grid (PRECFOCK = Fast). "], "states": {"about": "All of these are r²SCAN+rVV10's, unless a key names another method. An atom's number is its place in the cell, and a bonded neighbour is any atom within about 1.3 times the sum of the covalent radii, which at a saddle can be a mere contact. Energies count from the surface before the step, with any arriving gas far away. An imaginary wavenumber is from DFT's curvature along a direction that the optimiser's model gave, so its size is roughly a lower limit. Stiff vibrations are the harmonic ones above 1300 cm⁻¹, of the atoms around the reacting bonds alone. A slab's gap and edges are those of the whole thin slab at its k-points, surface states and underside included, so they aren't the material's own. Where a molecule has no bound empty level, its LUMO is a state of its box. The dipole is the whole cell's, and is positive where its positive end is on top. Bader's charges are from VASP's smooth valence density, in basins that critic2 found, and in tests lay up to 0.23 e from those of our DFT code (about 6% of Si's, and 10% of H's). ", "in_order": [{"state": "the surface before the step", "is": "a minimum", "lengths_Å": {"H109–C117": 2.67, "O105–H109": 0.97, "Ga112–C117": 1.95}, "stiff_vibrations_per_cm": [1447, 1450, 3025, 3110, 3114, 3651], "bonded_neighbours_Å": {"O105": "H109 0.97, Si82 1.63", "H109": "O105 0.97", "Ga112": "O98 1.88, O104 2.24, C113 1.95, C117 1.95", "C117": "H118 1.09, H120 1.09, H119 1.09, Ga112 1.95"}, "bader_charges_e": {"O105": -1.49, "H109": 0.69, "Ga112": 1.48, "C117": -0.31}, "gap_eV": {"r²SCAN+rVV10": 5.27, "HSE06-D3(BJ)": 6.05}, "band_edges_from_the_vacuum_eV": {"r²SCAN+rVV10": {"highest_filled": -6.75, "lowest_empty": -1.49}, "HSE06-D3(BJ)": {"highest_filled": -7.37, "lowest_empty": -1.32}}, "dipole_e_Å": 0.03}, {"state": "the arriving gas", "is": "a molecule of CH₅N", "lengths_Å": {"N122–H126": 1.01}, "stiff_vibrations_per_cm": [1331, 1656, 3470, 3550], "bonded_neighbours_Å": {"N122": "H127 1.01, H126 1.01, C121 1.46", "H126": "N122 1.01"}, "bader_charges_e": {"N122": -1.16, "H126": 0.39}, "homo_lumo_gap_eV": {"r²SCAN+rVV10": 5.5, "HSE06-D3(BJ)": 6.0}}, {"state": "the adsorbed complex", "is": "a minimum off the path, the lowest that was found with the gas whole, which may lie at another site", "energy_eV": -1.2, "lengths_Å": {"N122–H126": 1.02, "N122–Ga112": 2.09, "C121–Ga112": 2.98}, "bonded_neighbours_Å": {"Ga112": "O98 1.92, C117 1.96, C113 1.96, N122 2.09", "C121": "H123 1.09, H124 1.09, H125 1.09, N122 1.48", "N122": "H126 1.02, H127 1.02, C121 1.48, Ga112 2.09", "H126": "N122 1.02"}, "bader_charges_e": {"Ga112": 1.46, "C121": 0.35, "N122": -1.26, "H126": 0.48, "sum over the atoms from the gas": 0.14}, "gap_eV": {"r²SCAN+rVV10": 5.21, "HSE06-D3(BJ)": 6.0}, "dipole_e_Å": 0.12, "other_bonds_since_the_reactants": "O104–Ga112 parted"}, {"state": "the path's start", "is": "a minimum", "energy_eV": -1.08, "lengths_Å": {"Ga112–N122": 2.07, "H126–O105": 2.28, "H109–C117": 3.34, "N122–H126": 1.02, "O105–H109": 0.97, "Ga112–C117": 1.96}, "other_bonds_since_the_reactants": "O104–Ga112 parted"}, {"state": "the saddle", "is": "a saddle", "energy_eV": 0.09, "lengths_Å": {"Ga112–N122": 1.99, "H126–O105": 1.66, "H109–C117": 1.27, "N122–H126": 1.05, "O105–H109": 1.4, "Ga112–C117": 2.17}, "angles_deg": {"H126–N122–Ga112": 101, "C117–Ga112–N122": 108, "N122–H126–O105": 150, "H109–O105–H126": 86, "O105–H109–C117": 165, "Ga112–C117–H109": 71}, "imaginary_wavenumber_per_cm": 699, "bonded_neighbours_Å": {"O105": "Si82 1.58", "H109": "C117 1.27", "Ga112": "O98 1.80, C113 1.94, C117 2.17, N122 1.99", "C117": "H120 1.09, H119 1.10, H118 1.10, H109 1.27, Ga112 2.17", "N122": "H127 1.02, H126 1.05, C121 1.47, Ga112 1.99", "H126": "N122 1.05"}, "bader_charges_e": {"O105": -1.51, "H109": 0.39, "Ga112": 1.61, "C117": -0.5, "N122": -1.31, "H126": 0.57}, "gap_eV": {"r²SCAN+rVV10": 5.32, "HSE06-D3(BJ)": 6.08}, "dipole_e_Å": 0.71, "other_bonds_since_the_reactants": "O104–Ga112 parted"}, {"state": "the path's end", "is": "a minimum", "energy_eV": -0.4, "lengths_Å": {"Ga112–N122": 1.83, "H126–O105": 1.0, "H109–C117": 1.09, "N122–H126": 1.73, "O105–H109": 2.43, "Ga112–C117": 3.76}, "bonded_neighbours_Å": {"O105": "H126 1.00, Si82 1.60", "H109": "C117 1.09", "Ga112": "O98 1.78, N122 1.83, C113 1.92", "C117": "H119 1.09, H118 1.09, H120 1.09, H109 1.09", "N122": "H127 1.02, C121 1.46, Ga112 1.83", "H126": "O105 1.00"}, "bader_charges_e": {"O105": -1.52, "H109": 0.06, "Ga112": 1.55, "C117": 0.01, "N122": -1.34, "H126": 0.68}, "gap_eV": {"r²SCAN+rVV10": 4.88, "HSE06-D3(BJ)": 5.63}, "dipole_e_Å": 0.49, "other_bonds_since_the_reactants": "O104–Ga112 parted"}, {"state": "the surface after the step", "is": "a minimum", "lengths_Å": {"Ga112–N122": 1.84, "H126–O105": 1.0, "N122–H126": 1.75}, "stiff_vibrations_per_cm": [1360, 2948, 3529], "bonded_neighbours_Å": {"O105": "H126 1.00, Si82 1.61", "Ga112": "O98 1.80, N122 1.84, C113 1.92", "N122": "H127 1.01, C121 1.46, Ga112 1.84", "H126": "O105 1.00"}, "bader_charges_e": {"O105": -1.52, "Ga112": 1.56, "N122": -1.35, "H126": 0.67}, "gap_eV": {"r²SCAN+rVV10": 4.73, "HSE06-D3(BJ)": 5.49}, "band_edges_from_the_vacuum_eV": {"r²SCAN+rVV10": {"highest_filled": -5.92, "lowest_empty": -1.19}, "HSE06-D3(BJ)": {"highest_filled": -6.62, "lowest_empty": -1.13}}, "dipole_e_Å": 0.42, "other_bonds_since_the_reactants": "O104–Ga112 parted"}, {"state": "the leaving gas", "is": "a molecule of CH₄", "lengths_Å": {"H109–C117": 1.09}, "bonded_neighbours_Å": {"H109": "C117 1.09", "C117": "H118 1.09, H120 1.09, H119 1.09, H109 1.09"}, "bader_charges_e": {"H109": -0.03, "C117": 0.12}, "homo_lumo_gap_eV": {"r²SCAN+rVV10": 9.67, "HSE06-D3(BJ)": 10.15}}]}, "structures": {"about": "Positions in Å of the reacting groups and the atoms that hold them, with the vacuum along +z. The slab is periodic in its plane, so two bonded atoms may be printed a cell apart. The minima and saddles are r²SCAN+rVV10's.", "the path's start": "Si82 3.42 2.64 12.76; O98 3.51 -1.29 13.78; O105 3.26 1.83 14.17; H109 3.60 0.92 14.12; Ga112 2.83 -1.73 15.50; C113 1.96 -3.49 15.47; C117 4.12 -1.01 16.80; H118 3.69 -0.92 17.80; H119 5.00 -1.66 16.89; H120 4.47 -0.02 16.49; C121 0.32 -0.37 16.48; N122 1.32 -0.32 15.40; H123 -0.46 0.39 16.34; H124 -0.14 -1.36 16.50; H125 0.82 -0.20 17.44; H126 1.73 0.61 15.33; H127 0.85 -0.44 14.50", "the saddle": "Si82 3.39 2.72 12.88; O98 3.45 -1.46 13.86; O105 3.15 2.07 14.29; H109 4.01 1.21 15.00; Ga112 3.34 -0.75 15.51; C113 3.51 -1.89 17.07; C117 4.92 0.73 15.74; H118 5.54 -0.17 15.60; H119 5.55 1.51 15.30; H120 4.81 0.96 16.81; C121 0.88 0.55 16.61; N122 1.61 0.24 15.36; H123 -0.05 1.07 16.38; H124 0.66 -0.36 17.16; H125 1.51 1.20 17.23; H126 1.92 1.11 14.87; H127 1.00 -0.25 14.70", "the path's end": "Si82 3.44 2.75 12.86; O98 3.34 -1.52 13.83; O105 3.36 2.23 14.37; H109 4.90 1.69 16.16; Ga112 3.21 -1.02 15.54; C113 4.40 -1.80 16.84; C117 5.74 1.46 16.81; H118 6.44 0.79 16.29; H119 6.25 2.39 17.06; H120 5.40 0.98 17.73; C121 1.43 0.91 16.81; N122 1.92 0.28 15.59; H123 1.10 1.93 16.61; H124 0.59 0.37 17.27; H125 2.24 0.96 17.55; H126 2.76 1.51 14.72; H127 1.18 0.19 14.89"}, "run_times": ["search for the lowest product with the learned potential PET-MAD and D3(BJ), 2 runs (125 to 127 atoms): 633 to 820 s each on 16 vCPUs (AMD EPYC).", "first guesses at the step's saddles with the learned potential PET-MAD and D3(BJ), 2 runs (125 to 127 atoms): 324 to 790 s each on 16 vCPUs (AMD EPYC, Intel Xeon).", "relaxations with a learned potential, and not DFT, 3 runs (120 to 127 atoms): 23 to 46 s each on one shared H100.", "checks of the proposed structures with the learned potential PET-MAD and D3(BJ), 3 runs (125 to 127 atoms): 46 to 477 s each on 8 vCPUs (AMD EPYC).", "search for the step's paths with the learned potential PET-MAD and D3(BJ) (127 atoms): 4,122 s on 16 vCPUs (AMD EPYC).", "searches for saddles and their ends with a learned potential, and not DFT, 3 runs (127 atoms): 23 to 287 s each on one shared H100.", "single points of a molecule or a capped cluster in HSE06-D3(BJ), ωB97M-V, r²SCAN+rVV10, in a triple-zeta basis, in PySCF, 4 runs (5 to 25 atoms): 18 to 264 s each on 8 vCPUs (AMD EPYC).", "CCSD(T) of a molecule or a capped cluster in a triple-zeta basis, with MP2 in a quadruple-zeta one, in PySCF, 2 runs (23 to 25 atoms): 1,219 to 1,311 s each on 16 vCPUs (AMD EPYC, Intel Xeon).", "CCSD(T) of a molecule or a capped cluster in a triple-zeta basis, with MP2 in a quadruple-zeta one, in PySCF, 2 runs (5 to 7 atoms): 11 to 17 s each on 8 vCPUs (AMD EPYC).", "single points of a molecule or a capped cluster in HSE06-D3(BJ), ωB97M-V, r²SCAN+rVV10, in a triple-zeta basis, in PySCF, 3 runs (30 atoms): 176 to 264 s each on 16 vCPUs (AMD EPYC).", "CCSD(T) of a molecule or a capped cluster in a triple-zeta basis, with MP2 in a quadruple-zeta one, in PySCF, in which at least one calculation stopped for want of memory, 3 runs (30 atoms): 83 to 161 s each on 16 vCPUs (Intel Xeon).", "CCSD(T) of a molecule or a capped cluster in a triple-zeta basis, with MP2 in a quadruple-zeta one, in PySCF, 3 runs (30 atoms): 2,005 to 2,709 s each on 32 vCPUs (AMD EPYC, Intel Xeon)."]}